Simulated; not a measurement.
{"formula": "AlP", "crystal": "AlP", "space_group": "F-43m", "property": "how much a point defect lowers the lattice thermal conductivity", "of": {"defect": "F between the atoms", "charge": -1, "unpaired_electrons": 0, "masses_amu": {"F": 19.0}, "1e20_per_cm3_as_percent_of_the_atoms": 0.2}, "series": ["Defects between the atoms in AlP, at a charge of −1, as scatterers of heat", "F between the atoms in AlP, at each charge, as a scatterer of heat", "F between the atoms in different crystals, at a charge of −1, as a scatterer of heat"], "method": {"programs": "VASP 6.6.1 for the forces, phono3py 4.13 for three-phonon scattering and the Boltzmann equation, FourPhonon 1.3 for four-phonon scattering, and our own scripts for the sum over the three lowest branches, isotope scattering (by Tamura's formula), relaxations, force constants and T-matrix", "steps": ["The defect's spin and starting structure were taken from a separate search of ours in VASP, among several structures. By that search's energies in r²SCAN, set against HSE06's band edges, this is its stable charge for Fermi levels from 0.67 to 2.28 eV above the valence-band top, in a gap of 2.28 eV.", "It was relaxed in r²SCAN in supercells of 64 and 216 sites, and from r²SCAN's structure in HSE06 and in PBEsol in 64, each at that method's own lattice constants, in a uniform background charge. Since one k-point can distort a defect in the small supercell, r²SCAN relaxed it there with 4 symmetric ones, and the force that one alone then leaves was taken out of the other two methods' relaxations. Its distances and stretching constants are given for the large supercell in r²SCAN, and for the small one in the other two.", "In each of those, force constants were calculated for the guest and its first neighbours, and for any far-moved or spin-bearing atoms and their neighbours, by moves of ±0.02 Å, with symmetry used for equivalent atoms. HSE06 and PBEsol take the change from the small supercell to the large one from r²SCAN. Further out, to about 11 Å, the change in the force constants comes from the defect's strain and the pure crystal's third-order constants.", "Each phonon's rate of scattering is the T-matrix's, which holds to all orders for one defect in an endless crystal (after Mingo and others, 2010). It's averaged over the defect's orientations, multiplied by the concentration, and added to the phonon's other rates. A rate that is given for a frequency is a weighted mean over the phonons within about 12% of it, each scaled to it as the fourth power (or within about 20% and as the square, for the pure crystal's). So near a sharp resonance it can be far from the rate at that very frequency. Mass and bonds interfere, so their separate parts don't add up to the whole. A resonance here is a frequency at which one scattering channel's phase shift rises through an odd multiple of π/2, where that channel scatters as strongly as it can. It may be sharp or very broad, and is counted only if the shift goes on by at least 0.1π before it falls back. The shifts are found with the crystal's spectrum smoothed over about 0.2% of its highest frequency, so a resonance that needs a sharper feature of that spectrum, such as a flat band's edge, isn't counted. In 200 tests on coarser grids of frequencies and wavevectors, 96% gave the same result within 3%. In the others the lowest resonance moved by up to 60%, or was found on only one grid.", "The pure crystal was relaxed in each method, at 0 K and with no thermal expansion. HSE06's was relaxed in r²SCAN with the hybrid's change in the forces and stress added, as found in a supercell of 64 atoms.", "Its harmonic force constants come from moving each atom by ±0.02 Å, in r²SCAN in a supercell of 216 atoms. HSE06's and PBEsol's are those, plus the method's own difference from r²SCAN in 64 atoms. Each supercell has one k-point, away from Γ, and a cutoff of 420 eV. The dipoles' long-range part has VASP's Born charges in PBEsol, and the electronic permittivity in r²SCAN from our DFT code. It's multiplied by 1.00 in HSE06 and 0.90 in PBEsol, as fitted to their distant force constants.", "Its third- and fourth-order constants were fitted to the forces in small, randomly shaken supercells, in r²SCAN and in PBEsol. HSE06 has no fit of its own. It takes r²SCAN's, with the third order multiplied by 1.00, the ratio of the two methods' cubic forces in one shaken supercell.", "The conductivity is the lattice's alone, with three-phonon, four-phonon and natural isotope scattering, and is a mean over directions unless one is named. Relaxation times were summed over a mesh of 29,791 wavevectors, except in the three lowest branches, which our own script summed over 6,000 distinct ones that crowd towards Γ. There the three- and four-phonon rates are interpolated, with the three-phonon ones near Γ calculated on meshes two and four times as fine. For longer waves than were calculated, both are taken to fall as the square of the frequency. What the full solution of the Boltzmann equation adds to the relaxation times' result was taken from a mesh of 9,261 wavevectors, and the tunnelling between branches was added."], "known_error": "This method missed our pass mark against measurements at 300 K. For 11 impurities that give few free carriers, r²SCAN's added thermal resistivity is typically off by a factor of 1.6, either way, where the mark was 1.5. The worst three are off by 2.5 to 3, and the conductivity itself typically by 22%. Of 21 pairs of their samples that differ clearly, 15 are in the right order. A twelfth impurity gave no result. No interstitial is in that check. It's much worse for dopants that give free carriers. For five in Si, 3C-SiC and GaN, the measured added resistivity is typically four times r²SCAN's, and can be far more, probably because the carriers' own scattering is left out. So these values aren't those of a crystal with that many free carriers. The change in the force constants is cut off beyond the nearest atoms, in every method alike. Against r²SCAN's own forces for a frozen sound wave, on ten dopants, that put the bonds' part of the scattering off by about 10% in the middle of the acoustic band, and by a typical factor of 1.5 (2.7 at worst) at the lowest frequencies tested, either way. Against published calculations of 12 defects, r²SCAN's added resistivity is within 40% for nine. For three shallow dopants it's about two to four times smaller than theirs, which we haven't explained."}, "results": {"r²SCAN": {"mean_conductivity_at_300_K_without_free_carriers_W_per_m_K": {"pure": 107, "1e17 per cm³": 107, "1e18 per cm³": 105, "1e19 per cm³": 89.7, "1e20 per cm³": 47.3, "1e21 per cm³": 17.4}, "defects_per_cm3_that_lower_it_by": {"a tenth": 5.2e+18, "half": 7.2e+19}, "with_1e20_defects_per_cm3": {"fall_at_300_K_percent": 56, "added_thermal_resistivity_at_300_K_m_K_per_kW": 12, "conductivity_at_300_K_with_part_of_the_scattering_W_per_m_K": {"the change of the bonds alone, as if the guest had no mass": 49.1}, "other_conductivities_W_per_m_K": {"at 200 K": {"pure": 195, "with_defects": 65.6}, "at 400 K": {"pure": 73.8, "with_defects": 38.0}, "at 600 K": {"pure": 44.3, "with_defects": 27.5}, "with boundaries that limit free paths to 20 nm, at 300 K": {"pure": 14.5, "with_defects": 10.6}, "with boundaries that limit free paths to 100 nm, at 300 K": {"pure": 37.5, "with_defects": 20.3}, "with boundaries that limit free paths to 1000 nm, at 300 K": {"pure": 76.3, "with_defects": 31.9}}, "below_which_half_of_the_heat_is_carried_by_relaxation_times_at_300_K": {"frequency_THz": {"pure": 3.4}, "free_path_nm": {"pure": 190}}, "mean_scattering_rates_of_phonons_at_300_K_per_ns": {"1 THz": {"by_the_defects": 0.27, "by_their_bonds_alone": 0.24, "in_the_pure_crystal": 2.7}, "1.5 THz": {"by_the_defects": 5.8, "by_their_bonds_alone": 2.8, "in_the_pure_crystal": 5.5}, "2 THz": {"by_the_defects": 39, "by_their_bonds_alone": 160, "in_the_pure_crystal": 6.9}, "3 THz": {"by_the_defects": 87, "by_their_bonds_alone": 94, "in_the_pure_crystal": 25}, "4 THz": {"by_the_defects": 110, "by_their_bonds_alone": 110, "in_the_pure_crystal": 40}, "6 THz": {"by_the_defects": 84, "by_their_bonds_alone": 60, "in_the_pure_crystal": 56}}}, "lowest_resonance": {"frequency_THz": 1.8}, "the_guest's_neighbours": [{"to": "2 Al", "distance_Å": 2.01, "stretching_constant_eV_per_Å2": 0.3}, {"to": "2 Al", "distance_Å": 2.42, "stretching_constant_eV_per_Å2": -1.6}, {"to": "1 P", "distance_Å": 2.74, "stretching_constant_eV_per_Å2": 3.5}, {"to": "4 P", "distance_Å": 2.83, "stretching_constant_eV_per_Å2": 2.6}, {"to": "1 P", "distance_Å": 2.95, "stretching_constant_eV_per_Å2": 1.7}], "principal_stiffnesses_against_moving_that_atom_alone_eV_per_Å2": {"F": [3.9, 5.3, 6.0]}}, "HSE06": {"mean_conductivity_at_300_K_without_free_carriers_W_per_m_K": {"pure": 107, "1e17 per cm³": 107, "1e18 per cm³": 104, "1e19 per cm³": 87.0, "1e20 per cm³": 45.0, "1e21 per cm³": 16.4}, "defects_per_cm3_that_lower_it_by": {"a tenth": 4.3e+18, "half": 6.4e+19}, "with_1e20_defects_per_cm3": {"fall_at_300_K_percent": 58, "added_thermal_resistivity_at_300_K_m_K_per_kW": 13, "conductivity_at_300_K_with_part_of_the_scattering_W_per_m_K": {"the change of the bonds alone, as if the guest had no mass": 47.1}, "other_conductivities_W_per_m_K": {"at 200 K": {"pure": 194, "with_defects": 62.0}, "at 400 K": {"pure": 73.2, "with_defects": 36.3}, "at 600 K": {"pure": 44.3, "with_defects": 26.4}, "with boundaries that limit free paths to 20 nm, at 300 K": {"pure": 14.3, "with_defects": 10.4}, "with boundaries that limit free paths to 100 nm, at 300 K": {"pure": 36.7, "with_defects": 19.7}, "with boundaries that limit free paths to 1000 nm, at 300 K": {"pure": 75.0, "with_defects": 30.3}}, "below_which_half_of_the_heat_is_carried_by_relaxation_times_at_300_K": {"frequency_THz": {"pure": 3.2}, "free_path_nm": {"pure": 220}}, "mean_scattering_rates_of_phonons_at_300_K_per_ns": {"1 THz": {"by_the_defects": 0.4, "by_their_bonds_alone": 0.34, "in_the_pure_crystal": 2.7}, "1.5 THz": {"by_the_defects": 71, "by_their_bonds_alone": 7.4, "in_the_pure_crystal": 5.5}, "2 THz": {"by_the_defects": 13, "by_their_bonds_alone": 86, "in_the_pure_crystal": 6.8}, "3 THz": {"by_the_defects": 99, "by_their_bonds_alone": 120, "in_the_pure_crystal": 24}, "4 THz": {"by_the_defects": 100, "by_their_bonds_alone": 100, "in_the_pure_crystal": 42}, "6 THz": {"by_the_defects": 85, "by_their_bonds_alone": 60, "in_the_pure_crystal": 55}}}, "lowest_resonance": {"frequency_THz": 1.6}, "the_guest's_neighbours": [{"to": "2 Al", "distance_Å": 2.02, "stretching_constant_eV_per_Å2": 0.0}, {"to": "2 Al", "distance_Å": 2.42, "stretching_constant_eV_per_Å2": -1.5}, {"to": "1 P", "distance_Å": 2.73, "stretching_constant_eV_per_Å2": 3.4}, {"to": "4 P", "distance_Å": 2.83, "stretching_constant_eV_per_Å2": 2.5}, {"to": "1 P", "distance_Å": 2.94, "stretching_constant_eV_per_Å2": 1.7}], "principal_stiffnesses_against_moving_that_atom_alone_eV_per_Å2": {"F": [3.7, 5.0, 5.4]}}, "PBEsol": {"no_result": "Its force constants in PBEsol, in the small supercell, leave one distortion unstable, but relaxing along that gained under 1 meV. So either its well is too flat for these force constants to resolve, or the single k-point has softened it, and no harmonic scattering rates can be given."}}, "agreement": "At 300 K, 1e20 of these defects per cm³ lower the mean conductivity by 56% in r²SCAN and 58% in HSE06. So the methods agree closely on the added resistivity, whose largest value is 1.08 times the smallest. The lowest resonance is at 1.8 THz in r²SCAN and 1.6 THz in HSE06.", "structure": {"host": {"cell_in_Å": {"r²SCAN": {"a": 5.473}, "HSE06": {"a": 5.47}, "PBEsol": {"a": 5.471}}, "sites_in_r²SCAN": [["Al", "4a", 0.0, 0.0, 0.0], ["P", "4c", 0.25, 0.25, 0.25]], "starting_structure": "a measured one from the Crystallography Open Database"}, "the_guest's_place_in_r²SCAN_as_fractions_of_the_cell": [0.25, 0.283, 0.75], "nearby_atoms_in_r²SCAN_in_Å_from_the_guest_with_x_along_a_and_y_in_the_plane_of_a_and_b": [["F", 0.0, 0.0, 0.0], ["Al", 1.2, 1.07, 1.2], ["Al", -1.2, 1.07, -1.2], ["Al", -1.34, -1.5, 1.34], ["Al", 1.34, -1.5, -1.34], ["P", 0.0, 2.73, 0.0], ["P", -0.01, -0.19, 2.83], ["P", -2.83, -0.19, 0.01], ["P", 2.83, -0.19, -0.02], ["P", 0.02, -0.19, -2.83], ["P", 0.0, -2.95, 0.0]]}, "notes": {"on all the methods": ["These values are for this defect alone, spread at random, with no clusters or precipitates. The higher concentrations may be far more than the crystal can dissolve.", "A charged defect comes with free carriers or with other defects that balance its charge, and their own scattering is left out, as is any heat that carriers conduct. For a shallow dopant, the free carriers can scatter more than the dopant does.", "The charge's pull on the ions is included only within the supercell. In 16 tests in r²SCAN, carrying it on to 11 Å by Coulomb's law typically raised the added resistivity by about 10% (from −4 to +21%), so it's probably a little low here, unless other charges screen that pull. The rates at the lowest frequencies typically rose by half, and at most nearly threefold, while some others fell. In 56 more tests it moved the lowest resonance by over 10% in about a tenth, and at most by a factor of two.", "Spin–orbit coupling is left out.", "In r²SCAN, the added resistivity at 1e20 per cm³ changes by 0.15% without the finest mesh of wavevectors, by relaxation times.", "The pure crystal's own force constants and scattering rates were calculated once beforehand, in 86 core-hours, which the runs below leave out.", "VASP prints its BRMIX warning once in a charged cell's first, rough run, since that starts from neutral atoms' density. That one is harmless."], "on r²SCAN": ["The guest is held so loosely that it would move by 0.18 Å (root mean square) along its softest direction at 300 K, against 0.08 Å in the pure crystal. Harmonic force constants describe that poorly, so these values are rough."], "on HSE06": ["The guest is held so loosely that it would move by 0.19 Å (root mean square) along its softest direction at 300 K, against 0.08 Å in the pure crystal. Harmonic force constants describe that poorly, so these values are rough."]}, "run_times": ["r²SCAN relaxation in VASP, 3 runs (65 to 217 atoms): 141 to 901 s each on 32 vCPUs (AMD EPYC, Intel Xeon).", "r²SCAN relaxation in VASP (65 atoms): 64 s on 16 vCPUs (Intel Xeon).", "r²SCAN force constants in VASP (65 atoms): 950 s on 16 vCPUs (AMD EPYC).", "the change in the force constants, and the supercell's stability, 7 runs: 1 to 2 s each on 4 vCPUs (AMD EPYC, Intel Xeon).", "r²SCAN force constants in VASP, 6 runs (217 atoms): 935 to 1,729 s each on 32 vCPUs (AMD EPYC, Intel Xeon).", "the T-matrix, and the Boltzmann equation in phono3py, 2 runs: 318 to 352 s each on 16 vCPUs (Intel Xeon).", "the scattering's phase shifts, for any resonances, 2 runs: 62 to 75 s each on 16 vCPUs (AMD EPYC).", "HSE06 relaxation in VASP (65 atoms): 294 s on 16 vCPUs (Intel Xeon).", "HSE06 force constants in VASP, 2 runs (65 atoms): 1,368 to 1,636 s each on 16 vCPUs (AMD EPYC).", "PBEsol relaxation in VASP, 4 runs (65 atoms): 78 to 254 s each on 16 vCPUs (AMD EPYC, Intel Xeon).", "PBEsol force constants in VASP, 4 runs (65 atoms): 246 to 485 s each on 16 vCPUs (AMD EPYC, Intel Xeon)."]}